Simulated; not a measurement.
{"formula": "Li5RuO6", "space_group": "C2/m", "property": "electric field gradients and quadrupole couplings", "method": {"name": "r²SCAN", "program": "dft", "known_error": "In our tests on 74 crystals, none a known magnet or with a U, 83 quadrupole couplings lay typically 10% from the measured ones, but small ones can be far off, and in four salts with nearly degenerate d orbitals Fe's Mössbauer splittings were mostly 1.6 to 3 times too large."}, "notes": ["The gradients are for atoms at rest. Vzz is the tensor's principal value of largest size. A coupling is the size of eQVzz/h, for the isotope's tabulated quadrupole moment Q (Stone, IAEA, INDC(NDS)-0833, 2021). A site's number counts its element's sites in the structure's order.", "The gradients are those of the magnetic state, whose order, uneven filling of the orbitals or slight distortion can give a site a gradient or an asymmetry that the structure's symmetry forbids. Where it makes a site's atoms differ, the largest is given. An NQR line leaves out the hyperfine field of that order, which would split it.", "The remaining notes are on the crystal's structure and ground state.", "Without a U, r²SCAN can turn an insulating oxide or halide with moments into a metal.", "r²SCAN can give a metal moments that are too large, or that the real one lacks, and can choose the wrong order."], "caution": "Some of these results are doubtful; see the notes after them.", "structure": {"cell": {"a": 4.99, "b": 8.645, "c": 4.954, "beta": 109.77}, "sites": [["Li", "2a", 0, 0, 0], ["Li", "4g", 0, 0.3221, 0], ["Li", "4h", 0, 0.1681, 0.5], ["Ru", "2d", 0, 0.5, 0.5], ["O", "4i", 0.2708, 0, 0.7302], ["O", "8j", 0.2335, 0.345, 0.7359]], "relaxed_in": "r²SCAN", "starting_structure": "a calculated one from the Open Quantum Materials Database"}, "values": {"sites": {"Li1": {"Vzz_1e21_V_per_m2": 0.11, "asymmetry": 0.55, "Vzz_axis": "towards a neighbouring O", "isotope": "7Li", "quadrupole_coupling_size_MHz": 0.105, "highest_NQR_line_MHz": 0.055}, "Li2": {"Vzz_1e21_V_per_m2": -0.06, "asymmetry": 0.3, "Vzz_axis": "at 17° to its shortest bond (to O)", "isotope": "7Li", "quadrupole_coupling_size_MHz": 0.056, "highest_NQR_line_MHz": 0.028}, "Li3": {"Vzz_1e21_V_per_m2": -0.03}, "Ru": {"Vzz_1e21_V_per_m2": -2.14, "asymmetry": 0.54, "isotope": "101Ru", "quadrupole_coupling_size_MHz": 23.8, "highest_NQR_line_MHz": 6.78}, "O1": {"Vzz_1e21_V_per_m2": 2.41, "asymmetry": 0.37, "isotope": "17O", "quadrupole_coupling_size_MHz": 1.49, "highest_NQR_line_MHz": 0.437}, "O2": {"Vzz_1e21_V_per_m2": 4.18, "asymmetry": 0.31, "isotope": "17O", "quadrupole_coupling_size_MHz": 2.59, "highest_NQR_line_MHz": 0.761}}}, "ground_state": {"method": "r²SCAN", "program": "dft", "energy_above_hull_meV_per_atom": 11, "magnetic_order": "ferromagnetic"}, "notes_on_the_results": {"notes": ["At Ru, O1 and O2, a coarser mesh of k-points may change the gradient by up to a quarter, or by 0.04 × 10²¹ V/m² where it is small.", "At Li3 the asymmetry comes out as 0.16, with Vzz at 60° to its shortest bond (to O), and 7Li's coupling and highest NQR line as 0.025 and 0.013 MHz. Only Vzz is given as a value, and it shows only that the gradient is near zero, since in a metal so small a one may be mostly the k-mesh's noise.", "The remaining notes are on the crystal's structure and ground state.", "The ground state leaves out spin–orbit coupling, which is strong on Ru, and can change or remove the moments, and with them the order and any gap."]}, "run_times": {"this_property": ["r²SCAN single point with electric field gradients, 2 runs (12 atoms, spin-polarised): 59 s (10×10×10 k-mesh) and 1.7 min (13×13×13 k-mesh) on 16 vCPUs (Intel Xeon)."]}}